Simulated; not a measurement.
{"formula": "KSbSeS", "space_group": "P-1", "property": "orbital make-up of the electronic states", "method": {"name": "r²SCAN+rVV10, with Löwdin's projections of the states", "program": "our DFT code", "known_error": "In our tests on 61 crystals, our DFT code and VASP agreed within 0.05 eV on a centre and 1 point on a share nine times in ten, but another choice of orbitals often changes a share by 10 to 60% of itself, and typically moves a centre by 0.1 eV, or by 0.3 for an early metal's d and 0.7 for a metal's p."}, "notes": ["Our DFT code projects the states on free atoms' orbitals, made orthogonal by Löwdin's method, and our own script averages over energy, so counts and shares are approximate.", "A shell's centre is the mean energy of the middle 80% of its filled states, over all its element's atoms, and its marks are the means around their 10% and 90% points. Its count includes its share of the bonds, so a formally empty shell has one too.", "Energies are from the valence-band top, and states are counted down to −17 eV. A shell may have gaps between its marks, so its centre is a mean and needn't be a level. Weight in a distant band can pull a mark far out, and the centre too.", "The shares of the highest filled and the lowest empty state are means over any states that are degenerate with them. Those within 0.3 eV can differ, since a flatter band nearby can outweigh that state.", "The rest of the states lies in shells that aren't named, such as most elements' outer s, or in no orbital, as between the atoms. Most metals' empty p shells aren't projected on, so their neighbours' counts and shares take in part of that weight.", "These states are calculated without spin–orbit coupling, which would split Sb 5p and Se 4p.", "The remaining notes are on the crystal's structure and ground state.", "The gap in r²SCAN+rVV10 is typically 20 to 30% too narrow, by our tests."], "values": {"filled_shells": {"K 3p": {"electrons_per_atom": 6.0, "centre_eV": -13.2, "lower_mark_eV": -13.4, "upper_mark_eV": -12.8}, "Sb 5s": {"electrons_per_atom": 1.8, "centre_eV": -8.34, "lower_mark_eV": -13.3, "upper_mark_eV": -1.9}, "Sb 5p": {"electrons_per_atom": 2.5, "centre_eV": null, "lower_mark_eV": null, "upper_mark_eV": -1.3}, "Se 4p": {"electrons_per_atom": 4.7, "centre_eV": -1.85, "lower_mark_eV": -4.7, "upper_mark_eV": -0.5}, "S 3p": {"electrons_per_atom": 4.8, "centre_eV": -2.23, "lower_mark_eV": -5.0, "upper_mark_eV": -0.7}}, "shares_within_0.3_eV_of_the_valence_band_top_percent": {"Se 4p": 42, "S 3p": 30, "Sb 5p": 12, "Sb 5s": 12, "the rest": 3}, "shares_within_0.3_eV_of_the_conduction_band_bottom_percent": {"Sb 5p": 52, "Se 4p": 20, "S 3p": 9, "Sb 5s": 6, "the rest": 13}, "shares_of_the_highest_filled_state_percent": {"Se 4p": 39, "S 3p": 28, "Sb 5s": 17, "Sb 5p": 13, "the rest": 3}, "shares_of_the_lowest_empty_state_percent": {"Sb 5p": 52, "Se 4p": 24, "Sb 5s": 7, "S 3p": 5, "the rest": 13}}, "structure": {"cell": {"a": 6.284, "b": 6.502, "c": 7.036, "alpha": 113.87, "beta": 109.34, "gamma": 91.69}, "sites": [["K", "2i", 0.1473, 0.3618, 0.257], ["Sb", "2i", 0.4114, 0.0974, 0.7657], ["Se", "2i", 0.1994, 0.8737, 0.2813], ["S", "2i", 0.3668, 0.7281, 0.7743]], "relaxed_in": "r²SCAN+rVV10", "starting_structure": "a calculated one, made by putting other elements into a structure from the Materials Project or the Crystallography Open Database and relaxing it with the learned potential PET-OMat"}, "ground_state": {"method": "r²SCAN+rVV10", "program": "our DFT code", "energy_above_hull_meV_per_atom": 3, "magnetic_order": "none"}, "notes_on_the_results": {"notes": ["Part of Sb 5p lies far down, among the s bands, which pull its lower mark down to −10.8 eV, and can pull its centre too, which comes out at −3.77 eV, so neither is given as a value.", "The highest energy at which K 3p holds most of the states is −12.82 eV, with no empty range between that and the next filled states."]}, "run_times": {"this_property": ["Our DFT code, r²SCAN+rVV10 single point with density of states (8 atoms, 5×5×5 k-mesh, 10×10×10 k-mesh for the density of states): 36 s on 16 vCPUs (AMD EPYC)."]}}